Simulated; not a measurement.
{"formula": "LaFe2SiB", "space_group": "I4mm", "property": "Bader charges", "method": {"name": "r²SCAN, with Bader's analysis of the density", "program": "our DFT code", "known_error": "In our tests on over 100 crystals, our DFT code's and VASP's mean charges of an element differed by 0.01 e in the median, and by about 0.3 e at most, in perchlorates, where our DFT code's match a calculation with all the electrons."}, "notes": ["A Bader charge is not an oxidation state: in a salt it's usually smaller, and in an alloy it also counts how the atoms share the space.", "Our own script averages the atoms' charges, and gives any maximum of the density on a bond between two like atoms of a non-metal or metalloid to those atoms.", "Electrons between the atoms, as in an electride, count as an atom's unless the density has a maximum there.", "The remaining notes are on the crystal's structure and ground state.", "r²SCAN puts the magnetic metals Cr, Fe and Co too low in energy beside many of their compounds, so one that has been made can seem unstable, most of all where that element is among its competing phases.", "r²SCAN can give a metal moments that are too large, or that the real one lacks, and can choose the wrong order."], "caution": "The crystal's structure or ground state is in some doubt; see the notes after the results.", "values": {"mean_charges_e": {"La": 1.44, "Fe": 0.05, "Si": -0.68, "B": -0.86}, "mean_basin_volumes_Å3": {"La": 21.3, "Fe": 12.3, "Si": 19.1, "B": 12.5}}, "structure": {"cell": {"a": 3.664, "c": 11.565}, "sites": [["La", "2a", 0, 0, 0], ["Fe", "4b", 0, 0.5, 0.2277], ["Si", "2a", 0, 0, 0.3513], ["B", "2a", 0, 0, 0.652]], "relaxed_in": "r²SCAN", "starting_structure": "a calculated one from the Open Quantum Materials Database"}, "ground_state": {"method": "r²SCAN", "program": "our DFT code", "energy_above_hull_meV_per_atom": 168, "magnetic_order": "antiferromagnetic", "kind_of_order_is_decided_in_this_method": false}, "notes_on_the_results": {"notes": ["The remaining notes are on the crystal's structure and ground state.", "The magnetic order is undecided, since the lowest states are too close to rank with confidence."]}, "run_times": {"this_property": ["Our DFT code, r²SCAN single point with Bader charges (10 atoms, 800 k-points, spin-polarised): 49 s on 16 vCPUs (Intel Xeon)."]}}